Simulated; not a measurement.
{"formula": "Ag2HgGeTe2Se2", "space_group": "Fmm2", "property": "surface energy and work function", "of": {"face": "(1 1 1)", "terminations": ["half a plane of Hg, with Se at 0.80 Å beneath it as cut", "half a plane of Hg, with Te at 0.82 Å beneath it as cut"]}, "method": {"name": "r²SCAN+rVV10 on a slab", "program": "dft"}, "notes": ["The cut leaves half of one plane on each side, and a face that ends in a whole plane can have very different values.", "The cut breaks 2.4 Ag–Se (2.61 Å), 2.4 Ag–Te (2.75 Å), 2.4 Hg–Se (2.79 Å) and 2.4 Hg–Te (2.80 Å) bonds per nm², for the two new faces together.", "The slab's two sides differ, so its energy and stress are their means, and any pair of numbers is in the order of the terminations.", "The slab is bare and stoichiometric. A learned potential (PET-OMat) chose its cut and starting positions, from which r²SCAN+rVV10 relaxed it, with its middle held.", "The values leave out spin–orbit coupling.", "The remaining notes are on the crystal's structure and ground state.", "r²SCAN+rVV10 puts Cu's and Ag's filled d levels too high, so such a compound's gap is typically 0.6 to 1.1 eV too narrow, and can close."], "caution": "Some of these results are doubtful; see the notes after them.", "structure": {"cell": {"a": 8.563, "b": 8.821, "c": 12.223}, "sites": [["Ag", "8b", 0.25, 0.25, 0], ["Hg", "4a", 0, 0, 0.2383], ["Ge", "4a", 0, 0, 0.7266], ["Te", "8c", 0, 0.2303, 0.8589], ["Se", "8d", 0.228, 0, 0.6128]], "relaxed_in": "r²SCAN+rVV10", "starting_structure": "a calculated one from the Open Quantum Materials Database", "slab": {"atoms": 48, "thickness_A": 16.5, "surface_cell": {"a": 7.46, "b": 11.55, "gamma": 102.7}}}, "values": {"mean_surface_energy_J_per_m2": null, "work_function_eV": null}, "ground_state": {"method": "r²SCAN+rVV10", "program": "dft", "energy_above_hull_meV_per_atom": 43, "magnetic_order": "none"}, "notes_on_the_results": {"notes": ["More than 3.5 Å below the face, neighbouring atoms move 0.6 Å against each other as the slab relaxes, so it may no longer be a piece of this crystal. So its figures are unreliable, and none is given as a value."], "on_the_method": {"known_error": "None applies, since it gives no value."}}, "run_times": {"this_property": ["The learned potential PET-OMat, first guess at the structure, which DFT may not use (8 atoms): 8 s on 4 vCPUs (Intel Xeon).", "The learned potential PET-OMat, screening and relaxations of candidate slabs, 3 runs (at most 112 atoms): from 51 s (1 face) to 3.8 min (13 faces) on 16 vCPUs, summing to 5.5 min.", "r²SCAN+rVV10 relaxation in a fixed cell, 4 runs (cell with vacuum): from 76 s (24 atoms, 25 k-points, 7 steps) to 7.9 min (48 atoms, 20 k-points, 10 steps) on 16 vCPUs (AMD EPYC), summing to 13 min.", "r²SCAN+rVV10 single point, 7 runs: from 38 s (8 atoms, 960 k-points) to 4.9 min (48 atoms, 40 k-points, cell with vacuum) on 16 vCPUs (AMD EPYC), summing to 15 min.", "Together these used 9.0 vCPU-hours.", "These runs were for 4 cuts of its faces together."]}}